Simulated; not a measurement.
{"formula": "SnGeS3", "space_group": "P2_1/c", "property": "the gap in a hybrid whose exact exchange follows the crystal's screening at every distance", "method": {"name": "a range-separated dielectric-dependent hybrid, starting from the crystal as relaxed in r²SCAN+rVV10", "program": "dft", "run_in": "DD-RSH-CAM with spin–orbit coupling", "in_general": "DD-RSH-CAM (Chen et al., 2018, Phys. Rev. Materials 2, 073803) has full exact exchange at short range, and at long range a share 1/ε∞, by r²SCAN. Elements beyond Ni bring spin–orbit coupling, except beside some lanthanides. Zero-point motion is omitted. On 37 semiconductors without O or Cu, at measured cells, its mean error was 0.16 eV, and plain HSE06's 0.22. Many oxides' gaps are 0.5 to 1 eV too wide. The DFT code gives the permittivity, the screening and the levels. Our own scripts fit the range, and find the band edges, taking levels between the k-mesh's points from a like hybrid of shorter range."}, "values": {"band_gap_by_DD-RSH-CAM_in_eV": 2.45, "excess_of_the_least_direct_gap_over_the_band_gap_by_DD-RSH-CAM_in_eV": 0.13, "electronic_permittivity_by_r²SCAN": 7.18, "inverse_range_of_the_screening_in_Å⁻¹": 1.21}, "structure": {"cell": {"a": 7.312, "b": 10.14, "c": 6.849, "beta": 105.2}, "sites": [["Sn", "4e", 0.1234, 0.0802, 0.2743], ["Ge", "4e", 0.3177, 0.7093, 0.4966], ["S", "4e", 0.0529, 0.6769, 0.9196], ["S", "4e", 0.2225, 0.5054, 0.415], ["S", "4e", 0.4907, 0.2159, 0.6873]], "relaxed_in": "r²SCAN+rVV10", "starting_structure": "a measured one from the Crystallography Open Database"}, "notes_on_the_results": {"notes": ["The DFT code calculated the crystal as relaxed in r²SCAN+rVV10, with no atom moved, and made its orbitals self-consistent in the dielectric-dependent hybrid DD-RSH-CAM. Here its share of exact exchange falls from 100% at short range to 13.9% at long range, and the rest is PBE's. The share is half way down when two electrons are 0.39 Å apart.", "The share at long range is the inverse of the electronic permittivity, which by perturbation theory in r²SCAN is 7.18, the mean of the principal values 6.41, 7.51 and 7.61.", "The inverse range, μ = 1.21 Å⁻¹, is fitted to the screening, as calculated at 2048 wavevectors in the random-phase approximation on r²SCAN's bands.", "Band gap in DD-RSH-CAM, with spin–orbit coupling: 2.45 eV, indirect, from the zone-boundary point k = (0.5, 0, 0) to Γ. The least direct gap is 2.58 eV, at a point near k = (0.28, 0, 0.03). Without the coupling the band gap is the same. The change that the coupling makes was found on a coarser k-mesh. Here k is in the reciprocal axes of the conventional cell."]}, "run_times": {"this_calculation": ["r²SCAN DFPT permittivity and Born charges with their ground state (20 atoms, 32 k-points, further k-points of its own for the field's response): 51 s on 16 vCPUs (AMD EPYC).", "RPA@r²SCAN dielectric matrix at one q-point with its ground state (20 atoms, 2 k-points, 2,044 empty bands, 150 eV screening cutoff): 61 s on 16 vCPUs (AMD EPYC).", "DD-RSH-CAM single point (20 atoms, 24 k-points): 50 s on 32 vCPUs (AMD EPYC).", "DD-RSH-CAM single point (20 atoms, 8 k-points): 56 s on 16 vCPUs (AMD EPYC).", "DD-RSH-CAM's screened stand-in single point with band energies (20 atoms, 24 k-points, bands at 4 k-points): 4.1 min on 32 vCPUs (Intel Xeon).", "DD-RSH-CAM's screened stand-in single point with band energies (20 atoms, 8 k-points, bands at 3 k-points): 1.8 min on 16 vCPUs (Intel Xeon).", "r²SCAN+SOC single point with band energies (20 atoms, 12 k-points, with a search for the band edges over many further k-points): 22 s on 16 vCPUs (AMD EPYC).", "DD-RSH-CAM+SOC single point (20 atoms, 8 k-points): 19 min on 16 vCPUs (Intel Xeon).", "DD-RSH-CAM's screened stand-in+SOC single point with band energies (20 atoms, 8 k-points, bands at 1 k-point): 7.0 min on 32 vCPUs (AMD EPYC).", "Together these used 13 vCPU-hours."]}}